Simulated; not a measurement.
{"formula": "BaAg2S2", "space_group": "I4/mmm", "property": "band gap under pressure", "method": {"name": "r²SCAN, from cells of slightly less and more volume with the shape and atoms relaxed, at 0 K", "program": "dft", "known_error": "In our tests of r²SCAN on nine mostly stiff crystals without moments, the gap's dE/d ln V was on average 1.0 eV from the measured one and its dE/dP 7 meV per GPa, though a soft crystal's error per GPa can be many times that."}, "notes": ["The remaining notes are on the crystal's structure and ground state.", "r²SCAN puts Cu's and Ag's filled d levels too high, so such a compound's gap is typically 0.6 to 1.1 eV too narrow, and can close."], "caution": "The crystal's structure or ground state is in some doubt; see the notes after the results.", "structure": {"cell": {"a": 4.075, "c": 13.706}, "sites": [["Ag", "4d", 0, 0.5, 0.25], ["Ba", "2a", 0, 0, 0], ["S", "4e", 0, 0, 0.3774]], "relaxed_in": "r²SCAN", "starting_structure": "a calculated one from the Open Quantum Materials Database"}, "values": {"gap_slope_with_pressure_meV_per_GPa": 33.5, "gap_slope_with_log_volume_eV": -2.01, "least_direct_gap_slope_with_log_volume_eV": -2.46, "hydrostatic_bulk_modulus_GPa": 59.8}, "ground_state": {"method": "r²SCAN", "program": "dft", "energy_above_hull_meV_per_atom": 44, "band_gap_eV": 1.38, "magnetic_order": "none"}, "notes_on_the_results": {"notes": ["With 2% less and more volume (steps of 0.02 in ln V), and the shape and atoms relaxed, the pressure changes by +1.26 and −1.14 GPa, which is a bulk modulus of 59.8 GPa. Each 1% of volume changes a by 0.33% and c by 0.34%.", "The r²SCAN gap changes by +41 meV when squeezed and by −39 meV when stretched, so dE/d ln V is −2.01 eV and dE/dP is 33.5 meV per GPa.", "The least direct gap changes by +50 meV when squeezed and by −49 meV when stretched, so its dE/d ln V is −2.46 eV and its dE/dP is 41.1 meV per GPa.", "The remaining notes are on the crystal's structure and ground state.", "The crystal lies 44 meV per atom above another structure of this formula, one from our own calculations in space group R-3.", "Another structure of this formula, a measured one (COD 1509711) in space group P-3m1, lies 18 meV per atom below the crystal."]}, "run_times": {"this_property": ["r²SCAN relaxation in a fixed cell, 5 runs (5 atoms, 400 k-points): from 9 s (1 step) to 13 s (3 steps) on 4 vCPUs (AMD EPYC), summing to 55 s.", "r²SCAN single point with band energies, 3 runs (5 atoms, bands at 41 k-points): from 7 s (100 k-points) to 7 s (72 k-points) on 4 vCPUs (AMD EPYC), summing to 21 s.", "Together these used 5.1 vCPU-minutes."]}}